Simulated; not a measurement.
{"formula": "W2Ir9Pd", "space_group": "P4/mmm", "property": "optical response and colour of a metal", "method": {"name": "r²SCAN", "program": "dft", "known_error": "In our tests on 21 metals, its reflectance near 633 nm missed the measured one by 4 percentage points in the median, but by 19 to 28 in copper, TiN and AuAl₂, and in an earlier test by 38 in VN."}, "notes": ["The spectrum is that of independent particles, without local fields or spin–orbit coupling. The free electrons' damping isn't calculated, but taken as 0.1 eV. The transitions between bands are smeared by 0.1 eV, and their lifetimes, which would smooth peaks and dips, are left out.", "A reflectance is a flat surface's at normal incidence, and the colour is that of its mirror reflection in daylight. They and ε are means over polarisations. The film is free-standing and has that mean ε, and the sunlight is AM1.5G. The sphere is far smaller than the wavelength, and a value for a range is a mean over photon energy.", "The lowest plasmon is taken as the first energy at which ε₁ rises through zero with an ε₂ under 2, or under 5 if that zero is sharp."], "values": {"unscreened_plasma_energy_of_free_electrons_eV": 5.35, "least_unscreened_plasma_energy_over_polarisations_eV": 3.8, "polarisation_of_plasmon_and_onset": "across c", "lowest_plasmon_eV": null, "interband_onset_eV": null, "reflectance_percent": {"450 nm": 67, "550 nm": 70, "633 nm": 67, "650 nm": 67}, "permittivity_at_633_nm": {"ε1": -0.44, "ε2": 49}, "interband_ε2": {"0.5 eV": 104, "0.75 eV": 60, "1 eV": 63, "1.25 eV": 57, "1.5 eV": 58, "2 eV": 49, "3 eV": 27, "5 eV": 10}, "plasmonic_quality_−ε1/ε2_at_633_nm": 0.01, "colour_CIELAB": {"L*": 86, "a*": -2, "b*": 2, "C*": 2}, "sunlight_absorbed_by_an_opaque_piece_percent": 30, "daylight_through_a_10_nm_film_percent": 8, "width_of_hyperbolic_range_eV": 0.0, "absorption_of_a_small_sphere_in_water_um2_per_um3": {"400 to 700 nm": 7.2, "700 to 1350 nm": 2.5}, "mean_interband_ε2_from_800_to_2500_nm": 64}, "structure": {"cell": {"a": 3.872, "c": 11.573}, "sites": [["W", "2g", 0, 0, 0.3268], ["Ir", "1c", 0.5, 0.5, 0], ["Ir", "2e", 0, 0.5, 0.5], ["Ir", "2h", 0.5, 0.5, 0.3352], ["Ir", "4i", 0, 0.5, 0.1724], ["Pd", "1a", 0, 0, 0]], "relaxed_in": "r²SCAN", "starting_structure": "a calculated one from the Alexandria database"}, "ground_state": {"method": "r²SCAN", "program": "dft", "energy_above_hull_meV_per_atom": 26, "magnetic_order": "none"}, "notes_on_the_results": {"notes": ["The free electrons' plasma energy is 5.35 eV (6.0 across c and 3.8 along c). The plasmon is given for light polarised across c, where the crystal conducts best. That polarisation's ε₁ first rises through zero at 1.35 eV, but with an ε₂ of 53 that is too damped to count as a plasmon. That polarisation has no plasmon up to 24 eV.", "For light polarised across c, the ε₂ of the transitions between bands is already over 1 at 0.3 eV, the lowest energy that is looked at, so no onset is given.", "At 633 nm, by axis, ε is −1.2 + 43i across c and 1.0 + 60i along c. Depending on the polarisation, it reflects 66% across c and 69% along c, a contrast of 4 points by the unrounded values.", "The absorption of a small sphere of it in water has no strong, clear peak between 0.5 and 5 eV, but rises to 41 μm² per μm³ by 5 eV. The sphere's plasmon needs ε₁ near −3.5 and a small ε₂.", "From 0.64 eV to 1.35 eV, ε₁ is negative for one polarisation and positive for another, and that is the widest of several such stretches. But to count as hyperbolic it has to be larger in size than ε₂ in both, and no such range is 0.05 eV wide. Within that stretch it comes nearest at 0.85 eV, where ε is −25 + 60i across c and 27 + 64i along c."]}, "run_times": {"this_property": ["r²SCAN single point with independent-particle optics (12 atoms, 384 k-points, 192-point k-mesh for the optics, 217 bands, k·p interpolation between the k-points): 3.2 min on 4 vCPUs (AMD EPYC)."]}}